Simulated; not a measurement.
{"formula": "ScAgAu2", "space_group": "Pmmn", "property": "relaxed structure and formation energy", "method": {"name": "r²SCAN", "program": "our DFT code", "known_error": "On alloys and other crystals with few anions or none in our tests, it missed measured formation enthalpies by 0.05 eV per atom and volumes by 1.5% on average. Its competing phases and elements may have used any of our builds. Put on one zero, their energies agreed within 0.13 meV per atom in nine of ten, but about one magnetic run in fifty ended in another state."}, "notes": ["A learned potential took the relaxation's first steps, and DFT finished it. No distortion of lower symmetry was looked for, except any that an order of spins or orbitals brings, so the crystal may be unstable against one.", "The values with spin–orbit coupling rest on a further run, with no atom moved. All the others leave it out. In our tests on six compounds, our DFT code and VASP differed by 0.01 eV per atom on average in the coupling's effect on the formation energy.", "The hull is built from a list of measured and predicted phases of these elements, in the same method. Most of those were relaxed by a learned potential and then loosely by DFT, which in a few left the potential's cell as it was.", "In our tests the cohesive energies of 22 transition metals missed by 0.4 eV per atom on average, and a compound carries its elements' errors in proportion.", "The states at the Fermi level are averaged over about 0.1 eV.", "The formation energy is relative to hcp Sc (ferromagnetic in r²SCAN, unlike the real metal; the moments lower that metal by about 40 meV per Sc atom), fcc Ag and fcc Au.", "Our list of phases has no other structure of this formula, so none was compared."], "values": {"formation_energy_eV_per_atom": -0.578, "energy_above_hull_meV_per_atom": 77, "cohesive_energy_eV_per_atom": 4.01, "band_gap_eV": 0.0, "states_at_fermi_level_per_eV_per_atom": 0.44, "unenhanced_sommerfeld_coefficient_mJ_per_K2_per_mol_of_atoms": 1.04, "density_g_per_cm3": 12.59, "volume_Å3_per_atom": 18.02, "magnetic_order": "none", "formation_energy_with_spin_orbit_eV_per_atom": -0.591, "band_gap_with_spin_orbit_eV": 0.0, "states_at_fermi_level_with_spin_orbit_per_eV_per_atom": 0.45, "dimensions_of_bonding": 3, "is_polar": false, "nearest_neighbours_Å": {"Sc–Au": 2.88, "Ag–Au": 2.89}, "neighbours": {"Sc": "8 Au (2 at 2.88, 4 at 2.92 and 2 at 2.93 Å) and 4 Ag (2 at 2.98 and 2 at 3.05 Å) [anticuboctahedron]", "Ag": "8 Au (4 at 2.89 and 4 at 2.93 Å) and 4 Sc (2 at 2.98 and 2 at 3.05 Å) [anticuboctahedron]", "Au": "4 Sc (1 at 2.88, 2 at 2.92 and 1 at 2.93 Å), 4 Ag (2 at 2.89 and 2 at 2.93 Å) and 4 Au (2 at 3.00, 1 at 3.03 and 1 at 3.08 Å) [anticuboctahedron]"}, "lowest_mixture_of_other_formulas": [{"formula": "ScAu2", "space_group": "I4/mmm", "share_of_atoms": 0.75, "formation_energy_eV_per_atom": -0.874, "structure_is_from": "the Materials Project"}, {"formula": "Ag", "share_of_atoms": 0.25}], "energy_above_that_mixture_meV_per_atom": 77}, "structure": {"origin_choice": 2, "cell": {"a": 4.802, "b": 6.103, "c": 4.92}, "sites": [["Sc", "2a", 0.25, 0.25, 0.177], ["Ag", "2b", 0.25, 0.75, 0.1832], ["Au", "4e", 0.25, 0.5021, 0.6827]], "relaxed_in": "r²SCAN", "before_relaxation": {"source": "a calculated one from the Open Quantum Materials Database", "space_group": "Pmmn", "origin_choice": 2, "cell": {"a": 4.862, "b": 6.044, "c": 5.011}, "sites": [["Sc", "2a", 0.25, 0.25, 0.1721], ["Ag", "2b", 0.25, 0.75, 0.1774], ["Au", "4e", 0.25, 0.5014, 0.6791]]}}, "notes_on_the_results": {"notes": ["No lower state came from starting with parallel or opposed spins."]}, "run_times": {"relaxation_and_ground_state": ["The learned potential PET-MAD, first guess at the structure, which DFT may not use (8 atoms): 13 s on 4 vCPUs (AMD EPYC).", "Our DFT code, r²SCAN single point, 10 runs (8 atoms): from 7 s (200 k-points, light settings) to 29 s (588 k-points) on 4 vCPUs, summing to 2.0 min.", "Our DFT code, r²SCAN single point, 4 runs (16 atoms, spin-polarised, light settings): from 12 s (5×5×5 k-mesh) to 25 s (108 k-points) on 16 vCPUs, summing to 73 s.", "Our DFT code, r²SCAN relaxation, 2 runs (8 atoms): 9 s (240 k-points, 5 steps) and 19 s (588 k-points, 4 steps) on 16 vCPUs.", "Our DFT code, r²SCAN single point with band energies (8 atoms, 300 k-points, bands at 264 k-points): 12 s on 16 vCPUs (Intel Xeon).", "Our DFT code, r²SCAN single point with density of states (8 atoms, 180 k-points, 1,440-point k-mesh for the density of states): 13 s on 16 vCPUs (AMD EPYC).", "Our DFT code, r²SCAN+SOC single point with density of states (8 atoms, 180 k-points, 1,440-point k-mesh for the density of states): 19 s on 16 vCPUs (AMD EPYC).", "Together these used 48 vCPU-minutes."]}}